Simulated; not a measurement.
{"formula": "TaNb5", "space_group": "Cmmm", "property": "Bader charges", "method": {"name": "r²SCAN, with Bader's analysis of the density", "program": "our DFT code", "known_error": "In our tests on over 100 crystals, our DFT code's and VASP's mean charges of an element differed by 0.01 e in the median, and by about 0.3 e at most, in perchlorates, where our DFT code's match a calculation with all the electrons."}, "notes": ["Sites are numbered by element in the order of the structure's list, and are given only where an element's atoms differ by 0.05 e or more.", "A Bader charge is not an oxidation state: in a salt it's usually smaller, and in an alloy it also counts how the atoms share the space.", "Our own script averages the atoms' charges, and gives any maximum of the density on a bond between two like atoms of a non-metal or metalloid to those atoms.", "Electrons between the atoms, as in an electride, count as an atom's unless the density has a maximum there.", "The values leave out spin–orbit coupling."], "values": {"mean_charges_e": {"Ta": -0.21, "Nb": 0.04}, "charges_of_unlike_sites_e": {"Nb1": 0.09, "Nb2": 0.04, "Nb3": 0.02}, "mean_basin_volumes_Å3": {"Ta": 19.4, "Nb": 17.7}}, "structure": {"cell": {"a": 4.693, "b": 9.914, "c": 4.649}, "sites": [["Ta", "2a", 0, 0, 0], ["Nb", "2c", 0.5, 0, 0.5], ["Nb", "4i", 0, 0.3318, 0], ["Nb", "4j", 0, 0.1667, 0.5]], "relaxed_in": "r²SCAN", "starting_structure": "a calculated one from the Alexandria database"}, "ground_state": {"method": "r²SCAN", "program": "our DFT code", "energy_above_hull_meV_per_atom": 3, "magnetic_order": "none"}, "run_times": {"this_property": ["Our DFT code, r²SCAN single point with Bader charges (6 atoms, 864 k-points): 28 s on 4 vCPUs (AMD EPYC)."]}}